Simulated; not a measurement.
{"formula": "BaAlSi4O3N5", "space_group": "Cmc2_1", "property": "infrared spectrum", "method": {"name": "r²SCAN, from the harmonic vibrations at Γ and the Born charges", "program": "dft", "known_error": "In our tests of r²SCAN on 200 measured infrared and Raman lines of 41 crystals, half of the frequencies were within 1.6% and nine in ten within 7%, soft ones worst, but no intensity was compared with a measurement."}, "notes": ["By symmetry, the optical modes are 17A2, seen in Raman spectra alone; and 24A1 + 16B1 + 24B2, seen in both Raman and infrared spectra.", "Only a few kinds of bond are examined in naming a mode's motion, so it may also stretch others.", "The lines are at their harmonic, transverse frequencies. Stability away from Γ wasn't calculated. Intensities are areas, averaged over directions and for a mole of the formula as it's written. A relative one has the largest as 100, and is null where symmetry forbids the line. Brackets give the direction of the field that is absorbed. Only the main shares of the kinetic energy are given.", "The remaining notes are on the crystal's structure and ground state.", "The gap in r²SCAN is typically 20 to 30% too narrow, by our tests."], "caution": "Some of these results are doubtful; see the notes after them.", "structure": {"cell": {"a": 5.631, "b": 13.701, "c": 9.377}, "sites": [["Ba", "4a", 0, 0.0274, 0], ["Al", "4a", 0, 0.4714, 0.2712], ["Si", "4a", 0, 0.2891, 0.0607], ["Si", "4a", 0, 0.2976, 0.5029], ["Si", "8b", 0.2488, 0.3279, 0.7826], ["O", "4a", 0, 0.4, 0.1165], ["O", "8b", 0.2471, 0.4468, 0.7622], ["N", "4a", 0, 0.1999, 0.3788], ["N", "4a", 0, 0.2908, 0.875], ["N", "4a", 0, 0.4076, 0.4349], ["N", "8b", 0.2484, 0.2235, 0.1139]], "relaxed_in": "r²SCAN", "starting_structure": "a calculated one from the Open Quantum Materials Database"}, "values": {"infrared_active_lines": 64, "strongest_line_cm-1": 875, "its_intensity_km_per_mol": 2059, "total_intensity_km_per_mol": 13964, "highest_polar_longitudinal_frequency_cm-1": 1193, "lines": [{"frequency_cm-1": 39, "symmetry": "A2", "relative_intensity": null, "raman_active": true, "kinetic_energy": "Ba 85%"}, {"frequency_cm-1": 54, "symmetry": "B1 (∥ a)", "relative_intensity": 8, "raman_active": true, "kinetic_energy": "Ba 55%, N 18%"}, {"frequency_cm-1": 57, "symmetry": "A1 (∥ c)", "relative_intensity": 0, "raman_active": true, "kinetic_energy": "Ba 94%"}, {"frequency_cm-1": 78, "symmetry": "B2 (∥ b)", "relative_intensity": 2, "raman_active": true, "kinetic_energy": "Ba 73%"}, {"frequency_cm-1": 116, "symmetry": "A1 (∥ c)", "relative_intensity": 2, "raman_active": true, "kinetic_energy": "Ba 68%, Si 16%"}, {"frequency_cm-1": 120, "symmetry": "B2 (∥ b)", "relative_intensity": 2, "raman_active": true, "kinetic_energy": "Ba 89%"}, {"frequency_cm-1": 121, "symmetry": "B1 (∥ a)", "relative_intensity": 0, "raman_active": true, "kinetic_energy": "N 46%, O 24%, Si 19%"}, {"frequency_cm-1": 128, "symmetry": "A2", "relative_intensity": null, "raman_active": true, "kinetic_energy": "O 43%, N 29%"}, {"frequency_cm-1": 144, "symmetry": "B2 (∥ b)", "relative_intensity": 0, "raman_active": true, "kinetic_energy": "O 34%, N 32%, Al 25%"}, {"frequency_cm-1": 162, "symmetry": "A1 (∥ c)", "relative_intensity": 2, "raman_active": true, "kinetic_energy": "N 47%, O 22%, Si 21%"}, {"frequency_cm-1": 175, "symmetry": "A2", "relative_intensity": null, "raman_active": true, "kinetic_energy": "O 35%, N 31%, Al 20%"}, {"frequency_cm-1": 192, "symmetry": "A2", "relative_intensity": null, "raman_active": true, "kinetic_energy": "O 37%, Si 35%, N 26%"}, {"frequency_cm-1": 207, "symmetry": "A1 (∥ c)", "relative_intensity": 0, "raman_active": true, "kinetic_energy": "Si 39%, O 28%, N 23%"}, {"frequency_cm-1": 212, "symmetry": "B1 (∥ a)", "relative_intensity": 2, "raman_active": true, "kinetic_energy": "O 49%, N 45%"}, {"frequency_cm-1": 242, "symmetry": "A1 (∥ c)", "relative_intensity": 0, "raman_active": true, "kinetic_energy": "N 34%, Si 28%, O 22%"}, {"frequency_cm-1": 249, "symmetry": "B1 (∥ a)", "relative_intensity": 3, "raman_active": true, "kinetic_energy": "O 56%, Si 21%"}, {"frequency_cm-1": 262, "symmetry": "A2", "relative_intensity": null, "raman_active": true, "kinetic_energy": "N 62%, Si 30%"}, {"frequency_cm-1": 272, "symmetry": "B1 (∥ a)", "relative_intensity": 0, "raman_active": true, "kinetic_energy": "O 52%, Si 29%"}, {"frequency_cm-1": 281, "symmetry": "B2 (∥ b)", "relative_intensity": 0, "raman_active": true, "kinetic_energy": "N 49%, O 29%, Si 21%"}, {"frequency_cm-1": 292, "symmetry": "A2", "relative_intensity": null, "raman_active": true, "kinetic_energy": "O 67%, Si 19%"}, {"frequency_cm-1": 297, "symmetry": "A1 (∥ c)", "relative_intensity": 5, "raman_active": true, "kinetic_energy": "O 34%, N 23%, Si 22%"}, {"frequency_cm-1": 322, "symmetry": "B2 (∥ b)", "relative_intensity": 0, "raman_active": true, "kinetic_energy": "O 58%, Si 27%"}, {"frequency_cm-1": 328, "symmetry": "A2", "relative_intensity": null, "raman_active": true, "kinetic_energy": "O 34%, Si 31%, Al 18%"}, {"frequency_cm-1": 332, "symmetry": "A1 (∥ c)", "relative_intensity": 1, "raman_active": true, "kinetic_energy": "O 52%, Si 30%, N 17%"}, {"frequency_cm-1": 333, "symmetry": "B2 (∥ b)", "relative_intensity": 0, "raman_active": true, "kinetic_energy": "Si 38%, N 28%, O 18%"}, {"frequency_cm-1": 338, "symmetry": "B1 (∥ a)", "relative_intensity": 13, "raman_active": true, "kinetic_energy": "Si 49%, N 25%, O 24%"}, {"frequency_cm-1": 340, "symmetry": "A2", "relative_intensity": null, "raman_active": true, "kinetic_energy": "Si 47%, O 39%"}, {"frequency_cm-1": 347, "symmetry": "B1 (∥ a)", "relative_intensity": 0, "raman_active": true, "kinetic_energy": "Si 42%, N 26%, Al 17%"}, {"frequency_cm-1": 349, "symmetry": "B2 (∥ b)", "relative_intensity": 6, "raman_active": true, "kinetic_energy": "O 40%, Si 25%, N 22%"}, {"frequency_cm-1": 357, "symmetry": "A1 (∥ c)", "relative_intensity": 0, "raman_active": true, "kinetic_energy": "Si 49%, N 30%, O 18%"}, {"frequency_cm-1": 372, "symmetry": "B2 (∥ b)", "relative_intensity": 9, "raman_active": true, "kinetic_energy": "N 51%, Si 17%, Al 16%"}, {"frequency_cm-1": 375, "symmetry": "A1 (∥ c)", "relative_intensity": 3, "raman_active": true, "kinetic_energy": "N 44%, O 25%, Al 21%"}, {"frequency_cm-1": 396, "symmetry": "B1 (∥ a)", "relative_intensity": 0, "raman_active": true, "kinetic_energy": "Si 47%, O 30%, N 21%"}, {"frequency_cm-1": 418, "symmetry": "A2", "relative_intensity": null, "raman_active": true, "kinetic_energy": "N 54%, Si 42%"}, {"frequency_cm-1": 426, "symmetry": "B2 (∥ b)", "relative_intensity": 9, "raman_active": true, "kinetic_energy": "N 44%, Si 40%"}, {"frequency_cm-1": 441, "symmetry": "B1 (∥ a)", "relative_intensity": 7, "raman_active": true, "kinetic_energy": "N 49%, Si 30%, O 17%"}, {"frequency_cm-1": 446, "symmetry": "B2 (∥ b)", "relative_intensity": 0, "raman_active": true, "kinetic_energy": "Si 55%, N 36%"}, {"frequency_cm-1": 455, "symmetry": "A1 (∥ c)", "relative_intensity": 0, "raman_active": true, "kinetic_energy": "N 55%, Si 22%, O 17%"}, {"frequency_cm-1": 461, "symmetry": "B2 (∥ b)", "relative_intensity": 4, "raman_active": true, "kinetic_energy": "N 59%, Si 31%"}, {"frequency_cm-1": 463, "symmetry": "A2", "relative_intensity": null, "raman_active": true, "kinetic_energy": "Si 59%, N 22%"}, {"frequency_cm-1": 483, "symmetry": "A1 (∥ c)", "relative_intensity": 30, "raman_active": true, "kinetic_energy": "N 71%"}, {"frequency_cm-1": 525, "symmetry": "A1 (∥ c)", "relative_intensity": 8, "raman_active": true, "kinetic_energy": "O 46%, N 36%"}, {"frequency_cm-1": 540, "symmetry": "B2 (∥ b)", "relative_intensity": 0, "raman_active": true, "kinetic_energy": "O 41%, N 30%, Si 23%"}, {"frequency_cm-1": 580, "symmetry": "B2 (∥ b)", "relative_intensity": 7, "raman_active": true, "kinetic_energy": "O 39%, Si 31%, N 29%"}, {"frequency_cm-1": 583, "symmetry": "A2", "relative_intensity": null, "raman_active": true, "kinetic_energy": "Si 55%, Al 19%, O 17%"}, {"frequency_cm-1": 592, "symmetry": "B2 (∥ b)", "relative_intensity": 0, "raman_active": true, "kinetic_energy": "Si 45%, N 32%, O 20%"}, {"frequency_cm-1": 603, "symmetry": "A1 (∥ c)", "relative_intensity": 0, "raman_active": true, "kinetic_energy": "Si 41%, N 30%, O 27%"}, {"frequency_cm-1": 614, "symmetry": "B1 (∥ a)", "relative_intensity": 26, "raman_active": true, "kinetic_energy": "Al 45%, O 30%, Si 20%"}, {"frequency_cm-1": 629, "symmetry": "B2 (∥ b)", "relative_intensity": 2, "raman_active": true, "kinetic_energy": "Si 54%, Al 24%, N 17%"}, {"frequency_cm-1": 630, "symmetry": "A2", "relative_intensity": null, "raman_active": true, "kinetic_energy": "Si 49%, Al 27%, O 20%"}, {"frequency_cm-1": 647, "symmetry": "A1 (∥ c)", "relative_intensity": 1, "raman_active": true, "kinetic_energy": "Al 38%, Si 30%, O 22%"}, {"frequency_cm-1": 660, "symmetry": "B1 (∥ a)", "relative_intensity": 5, "raman_active": true, "kinetic_energy": "Si 89%"}, {"frequency_cm-1": 661, "symmetry": "A1 (∥ c)", "relative_intensity": 6, "raman_active": true, "kinetic_energy": "Al 38%, Si 37%, N 22%"}, {"frequency_cm-1": 707, "symmetry": "A1 (∥ c)", "relative_intensity": 2, "raman_active": true, "kinetic_energy": "Si 80%"}, {"frequency_cm-1": 713, "symmetry": "B2 (∥ b)", "relative_intensity": 0, "raman_active": true, "kinetic_energy": "Al 37%, Si 36%, N 15%"}, {"frequency_cm-1": 749, "symmetry": "B2 (∥ b)", "relative_intensity": 3, "raman_active": true, "kinetic_energy": "Si 56%, N 18%, Al 17%"}, {"frequency_cm-1": 751, "symmetry": "A1 (∥ c)", "relative_intensity": 1, "raman_active": true, "kinetic_energy": "Si 83%"}, {"frequency_cm-1": 820, "symmetry": "A2", "relative_intensity": null, "raman_active": true, "kinetic_energy": "N 81%, Si 18%", "motion": "stretches Si–N"}, {"frequency_cm-1": 823, "symmetry": "B1 (∥ a)", "relative_intensity": 35, "raman_active": true, "kinetic_energy": "N 73%, Si 26%", "motion": "stretches Si–N"}, {"frequency_cm-1": 869, "symmetry": "A1 (∥ c)", "relative_intensity": 96, "raman_active": true, "kinetic_energy": "N 70%, Si 26%", "motion": "stretches Si–N"}, {"frequency_cm-1": 875, "symmetry": "B1 (∥ a)", "relative_intensity": 100, "raman_active": true, "kinetic_energy": "N 50%, Si 27%, O 23%", "motion": "stretches Si–N"}, {"frequency_cm-1": 881, "symmetry": "A2", "relative_intensity": null, "raman_active": true, "kinetic_energy": "N 57%, Si 29%", "motion": "stretches Si–N"}, {"frequency_cm-1": 885, "symmetry": "A2", "relative_intensity": null, "raman_active": true, "kinetic_energy": "O 49%, Si 29%, N 21%", "motion": "stretches Si–O and Si–N"}, {"frequency_cm-1": 889, "symmetry": "B1 (∥ a)", "relative_intensity": 28, "raman_active": true, "kinetic_energy": "N 41%, O 31%, Si 27%", "motion": "stretches Si–N"}, {"frequency_cm-1": 896, "symmetry": "B1 (∥ a)", "relative_intensity": 1, "raman_active": true, "kinetic_energy": "N 59%, Si 20%, O 20%", "motion": "stretches Si–N"}, {"frequency_cm-1": 899, "symmetry": "B2 (∥ b)", "relative_intensity": 91, "raman_active": true, "kinetic_energy": "O 37%, N 34%, Si 29%", "motion": "stretches Si–N and Si–O"}, {"frequency_cm-1": 902, "symmetry": "A2", "relative_intensity": null, "raman_active": true, "kinetic_energy": "N 74%", "motion": "stretches Si–N"}, {"frequency_cm-1": 904, "symmetry": "A1 (∥ c)", "relative_intensity": 29, "raman_active": true, "kinetic_energy": "N 75%, Si 24%", "motion": "stretches Si–N"}, {"frequency_cm-1": 921, "symmetry": "A1 (∥ c)", "relative_intensity": 14, "raman_active": true, "kinetic_energy": "O 58%, Si 28%", "motion": "stretches Si–O"}, {"frequency_cm-1": 929, "symmetry": "B2 (∥ b)", "relative_intensity": 17, "raman_active": true, "kinetic_energy": "N 63%, O 21%", "motion": "stretches Si–N"}, {"frequency_cm-1": 945, "symmetry": "A1 (∥ c)", "relative_intensity": 5, "raman_active": true, "kinetic_energy": "N 82%", "motion": "stretches Si–N"}, {"frequency_cm-1": 945, "symmetry": "B2 (∥ b)", "relative_intensity": 11, "raman_active": true, "kinetic_energy": "N 76%, Si 19%", "motion": "stretches Si–N"}, {"frequency_cm-1": 950, "symmetry": "B1 (∥ a)", "relative_intensity": 3, "raman_active": true, "kinetic_energy": "N 94%", "motion": "stretches Si–N"}, {"frequency_cm-1": 964, "symmetry": "A2", "relative_intensity": null, "raman_active": true, "kinetic_energy": "N 86%", "motion": "stretches Si–N"}, {"frequency_cm-1": 992, "symmetry": "A1 (∥ c)", "relative_intensity": 4, "raman_active": true, "kinetic_energy": "N 88%", "motion": "stretches Si–N"}, {"frequency_cm-1": 1006, "symmetry": "B2 (∥ b)", "relative_intensity": 2, "raman_active": true, "kinetic_energy": "N 56%, Si 23%, O 20%", "motion": "stretches Si–N"}, {"frequency_cm-1": 1024, "symmetry": "B2 (∥ b)", "relative_intensity": 8, "raman_active": true, "kinetic_energy": "N 50%, Si 26%, O 23%", "motion": "stretches Si–N"}, {"frequency_cm-1": 1041, "symmetry": "A1 (∥ c)", "relative_intensity": 15, "raman_active": true, "kinetic_energy": "O 68%, Si 22%", "motion": "stretches Si–O"}, {"frequency_cm-1": 1065, "symmetry": "B2 (∥ b)", "relative_intensity": 21, "raman_active": true, "kinetic_energy": "O 41%, N 35%, Si 22%", "motion": "stretches Si–N and Si–O"}, {"frequency_cm-1": 1167, "symmetry": "A1 (∥ c)", "relative_intensity": 10, "raman_active": true, "kinetic_energy": "N 71%, Si 20%", "motion": "stretches Si–N"}, {"frequency_cm-1": 1168, "symmetry": "B2 (∥ b)", "relative_intensity": 14, "raman_active": true, "kinetic_energy": "N 78%, Si 17%", "motion": "stretches Si–N"}]}, "ground_state": {"method": "r²SCAN", "program": "dft", "energy_above_hull_meV_per_atom": 40, "magnetic_order": "none"}, "notes_on_the_results": {"notes": ["The second strongest line, at 869 cm⁻¹, is 96% as strong as the strongest, so a small error could make them change places.", "The Born charges, as means over directions and each element's atoms, are 2.73 for Ba, 2.73 for Al, 3.14 for Si, −2.01 for O and −2.39 for N. A line's dipole needn't follow from the mean Born charges, since their principal values run from 2.02 to 3.16 for Ba, from 2.05 to 3.39 for Al, from −2.98 to −1.22 for O and from −3.10 to −1.31 for N."]}, "run_times": {"this_property": ["r²SCAN DFPT Γ-point phonons, permittivity and Born charges with their ground state (28 atoms, 45 k-points, further k-points of its own for the field's response): 81 s on 16 vCPUs (AMD EPYC)."]}}